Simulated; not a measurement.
{"formula": "ScNb5C6", "space_group": "C2/m", "property": "orbital make-up of the electronic states", "method": {"name": "r²SCAN, with Löwdin's projections of the states", "program": "our DFT code", "known_error": "In our tests on 61 crystals, our DFT code and VASP agreed within 0.05 eV on a centre and 1 point on a share nine times in ten, but another choice of orbitals often changes a share by 10 to 60% of itself, and typically moves a centre by 0.1 eV, or by 0.3 for an early metal's d and 0.7 for a metal's p."}, "notes": ["Our DFT code projects the states on free atoms' orbitals, made orthogonal by Löwdin's method, and our own script averages over energy, so counts and shares are approximate.", "A shell's centre is the mean energy of the middle 80% of its filled states, over all its element's atoms, and its marks are the means around their 10% and 90% points. Its count includes its share of the bonds, so a formally empty shell has one too.", "Energies are from the Fermi level, and states are counted down to −17 eV. A shell may have gaps between its marks, so its centre is a mean and needn't be a level. Weight in a distant band can pull a mark far out, and the centre too.", "Densities of states are of both spins, and are converged to about 5%, except beside narrow peaks and in dips. Those at the Fermi level are averaged over about 0.1 eV, so beside a steep edge they take in its tail.", "The rest of the states lies in shells that aren't named, such as most elements' outer s, or in no orbital, as between the atoms. Most metals' empty p shells aren't projected on, so their neighbours' counts and shares take in part of that weight.", "The d shell of Sc is wide enough to take in part of the neighbours' states, so its weight in the filled states and at the Fermi level can be too high."], "values": {"filled_shells": {"Sc 3d": {"electrons_per_atom": 1.9, "centre_eV": null, "lower_mark_eV": null, "upper_mark_eV": -1.6}, "Nb 4d": {"electrons_per_atom": 3.8, "centre_eV": null, "lower_mark_eV": null, "upper_mark_eV": -1.3}, "C 2p": {"electrons_per_atom": 3.3, "centre_eV": -4.08, "lower_mark_eV": -5.9, "upper_mark_eV": -1.7}}, "states_at_the_fermi_level_per_eV_per_atom": 0.29, "mean_states_per_eV_per_atom_in_ranges_from_the_fermi_level": {"−1.5 to 0 eV": 0.23, "−0.3 to 0 eV": 0.28, "0 to 0.3 eV": 0.31, "0 to 1.5 eV": 0.4}, "shares_at_the_fermi_level_percent": {"Nb 4d": 63, "C 2p": 29, "Sc 3d": 4, "the rest": 4}, "states_at_the_fermi_level_per_eV_per_atom_of_its_element": {"Sc 3d": 0.15, "Nb 4d": 0.44, "C 2p": 0.16}}, "structure": {"cell": {"a": 5.506, "b": 9.533, "c": 5.51, "beta": 109.46}, "sites": [["Sc", "2a", 0, 0, 0], ["Nb", "2d", 0, 0.5, 0.5], ["Nb", "4g", 0, 0.3341, 0], ["Nb", "4h", 0, 0.1637, 0.5], ["C", "4i", 0.2525, 0, 0.7496], ["C", "8j", 0.2472, 0.3319, 0.7455]], "relaxed_in": "r²SCAN", "starting_structure": "a calculated one from the Alexandria database"}, "ground_state": {"method": "r²SCAN", "program": "our DFT code", "energy_above_hull_meV_per_atom": 0, "magnetic_order": "none"}, "notes_on_the_results": {"notes": ["Part of Sc 3d lies far down, among the s bands, which pull its lower mark down to −10.1 eV, and can pull its centre too, which comes out at −4.00 eV, so neither is given as a value.", "Part of Nb 4d lies far down, among the s bands, which pull its lower mark down to −10.1 eV, and can pull its centre too, which comes out at −4.51 eV, so neither is given as a value.", "Within 1.5 eV of the Fermi level the density of states, per eV and atom and averaged over about 0.1 eV, is highest (0.55) at the upper end of that range. Within 1.5 eV of the Fermi level it is lowest (0.13) at the lower end of that range."]}, "run_times": {"this_property": ["Our DFT code, r²SCAN single point with density of states (12 atoms, 448 k-points, 2,925-point k-mesh for the density of states): 42 s on 16 vCPUs (AMD EPYC)."]}}